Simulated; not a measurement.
{"formula": "Hg3(AsO4)Cl", "space_group": "P2_13", "property": "band gap under pressure", "method": {"name": "r²SCAN, from cells of slightly less and more volume with the shape and atoms relaxed, at 0 K", "program": "dft", "known_error": "In our tests of r²SCAN on nine mostly stiff crystals without moments, the gap's dE/d ln V was on average 1.0 eV from the measured one and its dE/dP 7 meV per GPa, though a soft crystal's error per GPa can be many times that."}, "notes": ["The slopes leave out spin–orbit coupling, which can change them.", "The remaining notes are on the crystal's structure and ground state.", "The gap in r²SCAN is typically 20 to 30% too narrow, by our tests."], "caution": "Some of these results are doubtful; see the notes after them.", "structure": {"cell": {"a": 8.464}, "sites": [["Hg", "12b", 0.0539, 0.3995, 0.3542], ["As", "4a", 0.4807, 0.4807, 0.4807], ["O", "4a", 0.3665, 0.3665, 0.3665], ["O", "12b", 0.1006, 0.1264, 0.3965], ["Cl", "4a", 0.7336, 0.7336, 0.7336]], "relaxed_in": "r²SCAN", "starting_structure": "a measured one from the Crystallography Open Database"}, "values": {"gap_slope_with_pressure_meV_per_GPa": 40.1, "gap_slope_with_log_volume_eV": -2.44, "least_direct_gap_slope_with_log_volume_eV": -2.64, "hydrostatic_bulk_modulus_GPa": 60.8}, "ground_state": {"method": "r²SCAN", "program": "dft", "energy_above_hull_meV_per_atom": 0, "band_gap_eV": 2.61, "band_gap_with_spin_orbit_eV": 2.58, "magnetic_order": "none"}, "notes_on_the_results": {"notes": ["With 2% less and more volume (steps of 0.02 in ln V), and the shape and atoms relaxed, the pressure changes by +1.26 and −1.17 GPa, which is a bulk modulus of 60.8 GPa.", "The r²SCAN gap changes by +47 meV when squeezed and by −51 meV when stretched, so dE/d ln V is −2.44 eV and dE/dP is 40.1 meV per GPa.", "The least direct gap changes by +51 meV when squeezed and by −55 meV when stretched, so its dE/d ln V is −2.64 eV and its dE/dP is 43.4 meV per GPa.", "Its elastic constants didn't settle whether the structure is mechanically stable, and these results are for it with its symmetry kept."]}, "run_times": {"this_property": ["r²SCAN relaxation in a fixed cell, 3 runs (36 atoms, 5×5×5 k-mesh): from 24 s (1 step) to 69 s (6 steps) on 16 vCPUs (AMD EPYC), summing to 2.7 min.", "r²SCAN single point with band energies, 3 runs (36 atoms, 3×3×3 k-mesh, bands at 11 k-points): 14 to 17 s each on 16 vCPUs (AMD EPYC), summing to 46 s.", "Together these used 55 vCPU-minutes."]}}